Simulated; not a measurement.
{"title": "GeH₃* → GeH₂* + H*, at the two atoms of one dimer (Si–GeH₃ and Si–H) on Si(001)-2×1, strained by +3.0% in its plane", "sort": "decomposition of an adsorbed fragment", "process": "epitaxy on Si from the vapour, or its doping, pretreatment or contamination", "equation": "GeH₃* → GeH₂* + H*", "surface": "Si(001)-2×1, strained by +3.0% in its plane: rows of dimers, eight to a cell. It is clean but for the reacting site. The site is the two atoms of one dimer (Si and Si), of which the first bears GeH₃ and the second H. In the equation, * marks a group on the surface.", "series": [{"series": "decomposition of an adsorbed fragment, as the strain changes (reaction: GeH₃* → GeH₂* + H*; crystal: Si; face: (001)-2×1; cover of the other sites: none; other atom's group: H; at the two atoms of one dimer (Si–GeH₃ and Si–H))", "what_changes": "the strain", "here": "strained by +3.0% in its plane"}, {"series": "decomposition of an adsorbed fragment, as the reaction changes (crystal: Si; face: (001)-2×1; cover of the other sites: none; site: the two atoms of one dimer; other atom's group: H; strain: strained by +3.0% in its plane)", "what_changes": "the reaction", "here": "GeH₃* → GeH₂* + H*, at the two atoms of one dimer (Si–GeH₃ and Si–H)"}], "method": {"slab": "The slab has 7 atomic layers, and was built, before its strain, at the bulk's r²SCAN+rVV10 lattice constants. Its lowest two layers are held, as is the underside's ending of H. The top's reconstruction and cover were chosen, and weren't tested against others. For this record DFT relaxed all but the 64 held atoms of the slab's 149 (GeSi₁₁₂H₃₆), in a periodic cell of 15.84 by 15.84 Å at 90° (2.51 nm²) that is 25 Å high.", "dft": "Plane-wave PAW DFT in our DFT code, with a cutoff of 510 eV (around which the plane waves fade out), the single k-point (0.25, 0.25), Gaussian smearing of 0.02 eV and a dipole correction. Structures were converged on r²SCAN+rVV10's own forces, to 0.03 eV/Å unless a doubt says otherwise, by our optimiser, in which a learned potential only chooses the next point. Each energy is then a single point with a search for lower electronic states, magnetic ones included. The values in HSE06-D3(BJ), rev-vdW-DF2 and RPBE are such single points on r²SCAN+rVV10's structures, and not those methods' own minima or saddles. RPBE has no dispersion term, so can put a state that dispersion binds, as it does a large adsorbed molecule, far too high.", "search": "Paths were searched with the potential PET-MAD (PET-MAD-S 1.6, learned from r²SCAN without spin), with D3(BJ) added. From 13 choices of reacting atoms it relaxed 107 poses with the bonds half made, tried to climb from 16 of them to saddles, and drove the bonds from 10 other starts, and found 11 paths, repeats included. The choices were of these sorts: the group's H moves to a surface Si atom that is two bonds from its site, and its Ge atom bonds to a surface Si atom that is bonded to its site; the group's H moves to a surface Si atom that is two bonds from its site, and its Ge atom bonds to a surface Si atom that is two bonds from its site; the group's H moves to a surface Si atom that is two bonds from its site, and its Ge atom bonds to a surface Si atom that is three or more bonds from its site; the group's H moves to a surface Si atom that is three or more bonds from its site, and its Ge atom bonds to a surface Si atom that is bonded to its site; the group's H moves to a surface Si atom that is three or more bonds from its site, and its Ge atom bonds to a surface Si atom that is two bonds from its site; the group's H moves to a surface Si atom that is three or more bonds from its site, and its Ge atom bonds to a surface Si atom that is three or more bonds from its site. 5 of the lowest paths were then tried in DFT. The record gives one that runs downhill from the gas if there is one, and otherwise the lowest, preferring those without side reactions. Each saddle has a negative curvature in DFT, and was followed down on both sides. A lower path, or another reaction altogether, may exist.", "zero_point_terms": "They are harmonic, from the vibrations of 14 atoms at and around the reacting bonds, with all the others held. Each is for r²SCAN+rVV10's own states, and needn't suit a method whose value is between others.", "warnings": "The optimiser's points go through the program's interface for dynamics, which can warn of a trajectory's energy whenever the search jumps to an unrelated structure. A real change of electronic state at a given structure shows against its single point, and is then listed as a doubt."}, "known_errors": ["This sort of step missed our check against measurements. Against a barrier that we estimated from the measured lifetime of SiH₃ on Si(001) and an assumed prefactor, with zero-point terms added and the lowest of our mechanisms, r²SCAN+rVV10 was 0.34 eV too low (36% of its size). On the same structures the error was 0.34 eV (37%) in HSE06-D3(BJ), 0.53 eV (56%) in rev-vdW-DF2, 0.40 eV (43%) in RPBE.", "In 94 random steps of this kind, a second search with two to four times the tries found a path more than 0.1 eV lower, or one with no barrier, in 6, where barriers averaged 1.0 eV. Six slower ones hadn't ended, and neither search can find a mechanism that wasn't among its routes.", "On our structures, mostly of non-metals, VASP's single points repeated 133 of r²SCAN+rVV10's barriers to 0.008 eV on average (1% of their mean size), and 159 reaction energies to 0.012 eV (1%). A finer k-mesh moved such values by under 0.01 eV on average (under 1%), and by 0.17 eV at most.", "Energies are electronic ones, extrapolated to no smearing, with no zero-point, thermal or entropy terms and no spin–orbit coupling. They hold for this slab and coverage, and the slab's size wasn't varied for this case."], "doubts": ["Some of these results are doubtful; see the notes after them."], "reacting_bonds": {"site_and_mechanism": "the group's H moves to a surface Si atom that is two bonds from its site, and its Ge atom bonds to a surface Si atom that is bonded to its site", "bonds_to_form": ["H148–Si7", "Ge146–Si12"], "bonds_to_break": ["Ge146–H148"], "bonds_free_to_break_or_stay": ["Si11–Si12"]}, "outcome": "Two saddles were found on the path.", "values": [{"quantity": "barrier", "definition": "The energy of saddle 2 less that of the surface before the step. It's the path's largest rise from a minimum to a later saddle.", "eV": {"r²SCAN+rVV10": 0.59, "HSE06-D3(BJ)": 0.67, "rev-vdW-DF2": 0.56, "RPBE": 0.69}, "agreement": "The slab's 3 methods with dispersion span 0.11 eV, or 19% of r²SCAN+rVV10's value.", "zero_point_term_to_add_eV": {"r²SCAN+rVV10": -0.03}}, {"quantity": "reverse barrier", "definition": "The energy of saddle 2 less that of the path's end. It's the largest such rise on the way back from the path's end.", "eV": {"r²SCAN+rVV10": 0.91, "HSE06-D3(BJ)": 0.89, "rev-vdW-DF2": 0.53, "RPBE": 0.53}, "agreement": "The slab's 3 methods with dispersion span 0.38 eV, or 42% of r²SCAN+rVV10's value.", "zero_point_term_to_add_eV": {"r²SCAN+rVV10": -0.04}}, {"quantity": "reaction energy", "definition": "The energy of the path's end less that of the surface before the step. It's negative where the step releases energy. The product is the minimum in which this path ends, and may not be the lowest.", "eV": {"r²SCAN+rVV10": -0.32, "HSE06-D3(BJ)": -0.22, "rev-vdW-DF2": 0.03}, "zero_point_term_to_add_eV": {"r²SCAN+rVV10": 0.01}}, {"quantity": "reaction energy to the lowest product found", "definition": "The same equation's energy, to the lowest product of a separate search over sites and conformers, which a learned potential proposed and DFT relaxed. No path to that product was calculated. This case's series take this value. Its route or site, before it relaxed: the group's H moves to a surface Si atom that is three or more bonds from its site, and its Ge atom bonds to a surface Si atom that is two bonds from its site. In it Si7 is bonded to Si23, Si8, Si19 and Ge146; Si8 is bonded to H148, Si24, Si20 and Si7; Ge146 is bonded to H149, H147, Si11 and Si7; H148 is bonded to Si8.", "eV": {"r²SCAN+rVV10": -0.99, "HSE06-D3(BJ)": -0.84, "rev-vdW-DF2": -0.85, "RPBE": -0.72}, "agreement": "The slab's 3 methods with dispersion agree on the sign, and span 0.15 eV, or 15% of r²SCAN+rVV10's value. RPBE, without dispersion, has the same sign as r²SCAN+rVV10."}], "rate_constants": {"about": "log₁₀ of rates in s⁻¹ over one saddle at one site, by harmonic transition-state theory. Each takes its method's energies, and r²SCAN+rVV10's quantum vibrations of the atoms that the zero-point terms cover, with those under 50 cm⁻¹ raised to that. The spread is that of the methods with dispersion. It isn't the whole error, since tunnelling, other paths, anharmonic motion and the other atoms' entropy are left out. None is given where a barrier is too low for the theory, or from a molecule that the method binds by under 3kT. They haven't been checked against measurements, and aren't rates of growth or etching.", "tables": [{"of": "From the surface before the step over saddle 2.", "rates": [{"celsius": 400, "log10_per_second": {"r²SCAN+rVV10": 8.0, "HSE06-D3(BJ)": 7.3, "rev-vdW-DF2": 8.2, "RPBE": 7.2}, "spread_in_decades": 0.9}, {"celsius": 600, "log10_per_second": {"r²SCAN+rVV10": 8.9, "HSE06-D3(BJ)": 8.4, "rev-vdW-DF2": 9.1, "RPBE": 8.3}, "spread_in_decades": 0.7}, {"celsius": 800, "log10_per_second": {"r²SCAN+rVV10": 9.5, "HSE06-D3(BJ)": 9.1, "rev-vdW-DF2": 9.7, "RPBE": 9.1}, "spread_in_decades": 0.6}, {"celsius": 1000, "log10_per_second": {"r²SCAN+rVV10": 10.0, "HSE06-D3(BJ)": 9.6, "rev-vdW-DF2": 10.1, "RPBE": 9.6}, "spread_in_decades": 0.5}]}, {"of": "Backwards from the path's end over saddle 2.", "rates": [{"celsius": 400, "log10_per_second": {"r²SCAN+rVV10": 6.5, "HSE06-D3(BJ)": 6.7, "rev-vdW-DF2": 9.4, "RPBE": 9.4}, "spread_in_decades": 2.9}, {"celsius": 600, "log10_per_second": {"r²SCAN+rVV10": 8.1, "HSE06-D3(BJ)": 8.2, "rev-vdW-DF2": 10.3, "RPBE": 10.3}, "spread_in_decades": 2.2}, {"celsius": 800, "log10_per_second": {"r²SCAN+rVV10": 9.0, "HSE06-D3(BJ)": 9.1, "rev-vdW-DF2": 10.8, "RPBE": 10.8}, "spread_in_decades": 1.8}, {"celsius": 1000, "log10_per_second": {"r²SCAN+rVV10": 9.7, "HSE06-D3(BJ)": 9.8, "rev-vdW-DF2": 11.2, "RPBE": 11.2}, "spread_in_decades": 1.5}]}]}, "notes": ["Where two minima follow each other on the path, the saddle between them wasn't located. They can differ in conformation or in bonding.", "HSE06-D3(BJ)'s values are less sure, since the program warned of saddle 2 (dispersion reference change)."], "states": {"about": "All of these are r²SCAN+rVV10's, unless a key names another method. An atom's number is its place in the cell, and a bonded neighbour is any atom within about 1.3 times the sum of the covalent radii, which at a saddle can be a mere contact. Energies count from the surface before the step, with any arriving gas far away. An imaginary wavenumber is from DFT's curvature along a direction that the optimiser's model gave, so its size is a lower limit. Stiff vibrations are the harmonic ones above 1300 cm⁻¹, of the atoms around the reacting bonds alone. Bader's charges are left out where their basins were doubtful, and on a slab with covalent bonds between like atoms, where their signs can mislead. Löwdin's are on another scale, and are too positive by the electrons that their orbitals miss, as their mean shows. Atoms' moments are Hirshfeld's. A slab's gap and edges are those of the whole thin slab at its k-points, surface states and underside included, so they aren't the material's own. Those points omit Γ, so they can overstate even the slab's gap, and serve only to compare states. The dipole is the whole cell's, and is positive where its positive end is on top.", "in_order": [{"state": "the surface before the step", "is": "a minimum", "energy_eV": 0.0, "lengths_Å": {"H148–Si7": 3.92, "Ge146–Si12": 3.92, "Ge146–H148": 1.52, "Si11–Si12": 2.41}, "stiff_vibrations_per_cm": [2111, 2134, 2142, 2162], "bonded_neighbours_Å": {"Si7": "Si8 2.29, Si19 2.38, Si23 2.40", "Si11": "Ge146 2.38, Si27 2.39, Si23 2.39, Si12 2.41", "Si12": "H145 1.49, Si28 2.39, Si24 2.39, Si11 2.41", "Ge146": "H149 1.52, H148 1.52, H147 1.53, Si11 2.38", "H148": "Ge146 1.52"}, "loewdin_charges_e": {"Si7": -0.12, "Si11": 0.03, "Si12": 0.18, "Ge146": 0.26, "H148": -0.03, "mean of all atoms": 0.04}, "gap_eV": {"r²SCAN+rVV10": 0.33, "HSE06-D3(BJ)": 0.68}, "band_edges_from_the_vacuum_eV": {"r²SCAN+rVV10": {"highest_filled": -5.13, "lowest_empty": -4.8}, "HSE06-D3(BJ)": {"highest_filled": -5.29, "lowest_empty": -4.61}}, "dipole_e_Å": -0.23}, {"state": "the path's start", "is": "a minimum", "energy_eV": -0.01, "lengths_Å": {"H148–Si7": 4.31, "Ge146–Si12": 3.96, "Ge146–H148": 1.53, "Si11–Si12": 2.41}}, {"state": "saddle 1", "is": "a saddle", "energy_eV": 0.58, "lengths_Å": {"H148–Si7": 1.56, "Ge146–Si12": 3.84, "Ge146–H148": 2.1, "Si11–Si12": 2.4}, "angles_deg": {"Ge146–H148–Si7": 110, "H148–Ge146–Si12": 103, "Si11–Si12–Ge146": 36}, "imaginary_wavenumber_per_cm": 214, "stiff_vibrations_per_cm": [1809, 2076, 2116, 2154], "bonded_neighbours_Å": {"Si7": "H148 1.56, Si23 2.40, Si8 2.43, Si19 2.44", "Si11": "Ge146 2.36, Si23 2.38, Si12 2.40, Si27 2.42", "Si12": "H145 1.49, Si24 2.38, Si28 2.38, Si11 2.40", "Ge146": "H147 1.53, H149 1.53, Si11 2.36", "H148": "Si7 1.56"}, "loewdin_charges_e": {"Si11": 0.04, "Ge146": 0.43, "H148": -0.06, "mean of all atoms": 0.04}, "gap_eV": {"r²SCAN+rVV10": 0.29, "HSE06-D3(BJ)": 0.59}, "dipole_e_Å": -0.01}, {"state": "intermediate 1", "is": "a minimum", "energy_eV": 0.38, "lengths_Å": {"H148–Si7": 1.49, "Ge146–Si12": 3.91, "Ge146–H148": 3.06, "Si11–Si12": 2.39}, "other_bonds_since_the_reactants": "Si23–Ge146 formed"}, {"state": "intermediate 2", "is": "a minimum", "energy_eV": 0.47, "lengths_Å": {"H148–Si7": 1.49, "Ge146–Si12": 2.72, "Ge146–H148": 4.17, "Si11–Si12": 2.4}, "other_bonds_since_the_reactants": "H145–Ge146 formed"}, {"state": "saddle 2", "is": "a saddle", "energy_eV": 0.59, "lengths_Å": {"H148–Si7": 1.49, "Ge146–Si12": 2.69, "Ge146–H148": 4.09, "Si11–Si12": 2.82}, "angles_deg": {"Ge146–H148–Si7": 90, "H148–Ge146–Si12": 98, "Si11–Si12–Ge146": 48}, "imaginary_wavenumber_per_cm": 131, "stiff_vibrations_per_cm": [2081, 2126, 2145, 2160], "bonded_neighbours_Å": {"Si7": "H148 1.49, Si23 2.39, Si19 2.39, Si8 2.41", "Si11": "Ge146 2.26, Si23 2.36, Si27 2.36, Si12 2.82", "Si12": "H145 1.51, Si28 2.37, Si24 2.38, Si11 2.82, Ge146 2.69", "Ge146": "H149 1.52, H147 1.52, Si11 2.26, Si12 2.69", "H148": "Si7 1.49"}, "loewdin_charges_e": {"Si11": 0.18, "Si12": 0.14, "Ge146": 0.3, "H148": -0.05, "mean of all atoms": 0.04}, "gap_eV": {"r²SCAN+rVV10": 0.15, "HSE06-D3(BJ)": 0.37}, "dipole_e_Å": 0.04}, {"state": "the path's end", "is": "a minimum", "energy_eV": -0.32, "lengths_Å": {"H148–Si7": 1.49, "Ge146–Si12": 2.38, "Ge146–H148": 4.28, "Si11–Si12": 3.82}, "stiff_vibrations_per_cm": [2088, 2105, 2127, 2162], "bonded_neighbours_Å": {"Si7": "H148 1.49, Si19 2.38, Si23 2.39, Si8 2.41", "Si11": "Si27 2.34, Si23 2.35, Ge146 2.37", "Si12": "H145 1.50, Si28 2.37, Si24 2.37, Ge146 2.38", "Ge146": "H149 1.53, H147 1.53, Si11 2.37, Si12 2.38", "H148": "Si7 1.49"}, "loewdin_charges_e": {"Si7": 0.17, "Si11": 0.04, "Si12": 0.17, "Ge146": 0.14, "H148": -0.04, "mean of all atoms": 0.04}, "moments_muB": {"cell": 0.0, "Si8": 0.57, "Si11": -0.57, "Si16": -0.42, "Si15": 0.41}, "gap_eV": {"r²SCAN+rVV10": 0.32, "HSE06-D3(BJ)": 0.64}, "dipole_e_Å": -0.15}]}, "structures": {"about": "Positions in Å of the reacting groups and the atoms that hold them, with the vacuum along +z. The slab is periodic in its plane, so two bonded atoms may be printed a cell apart. The minima and saddles are r²SCAN+rVV10's.", "the path's start": "Si7 8.95 3.96 14.32; Si8 11.17 4.00 14.97; Si11 8.69 7.93 14.79; Si12 11.10 7.88 14.79; Si19 8.03 1.90 13.62; Si23 8.04 5.99 13.58; Si24 11.73 5.90 13.63; Si27 8.05 9.90 13.60; Si28 11.76 9.83 13.59; H145 11.60 7.92 16.20; Ge146 7.81 7.84 17.00; H147 6.28 7.85 16.92; H148 8.25 6.56 17.69; H149 8.27 9.04 17.82", "saddle 1": "Si7 8.83 4.05 14.67; Si8 11.22 4.05 15.09; Si11 8.73 7.84 14.64; Si12 11.14 7.83 14.74; Si19 8.02 1.99 13.65; Si23 8.10 5.93 13.37; Si24 11.75 5.84 13.59; Si27 8.02 9.93 13.65; Si28 11.76 9.83 13.62; H145 11.56 7.84 16.17; Ge146 7.96 6.41 16.35; H147 6.45 6.14 16.46; H148 8.16 4.34 16.05; H149 8.68 6.06 17.66", "saddle 2": "Si7 8.78 3.97 14.81; Si8 11.19 3.98 14.99; Si11 8.49 7.92 14.59; Si12 11.31 7.86 14.72; Si19 8.03 2.04 13.61; Si23 8.06 5.86 13.55; Si24 11.73 5.81 13.58; Si27 8.06 10.02 13.59; Si28 11.76 9.88 13.57; H145 12.05 7.90 16.03; Ge146 9.43 7.86 16.64; H147 9.81 6.55 17.33; H148 8.13 4.01 16.16; H149 9.84 9.10 17.43", "the path's end": "Si7 8.71 4.00 14.79; Si8 11.11 3.97 14.69; Si11 8.03 7.89 14.90; Si12 11.85 7.89 14.93; Si19 8.03 2.04 13.60; Si23 7.99 5.94 13.60; Si24 11.82 5.94 13.59; Si27 7.97 9.85 13.62; Si28 11.83 9.85 13.60; H145 13.11 7.89 15.74; Ge146 9.92 7.89 16.33; H147 9.92 6.63 17.21; H148 8.22 3.97 16.20; H149 9.92 9.12 17.24"}, "notes_on_the_results": {"doubts": ["In at least one state a bare dimer is flat, with opposed spins, where the clean face's are buckled. ", "The program warned of the lowest product in HSE06-D3(BJ) (dispersion reference change).", "A lower electronic state turned up at the path's end, and was relaxed there. The path itself was followed in a higher one.", "In the lowest product the tilts of a row that takes no part no longer alternate. Its energy includes that change, which is the surface's own."]}, "run_times": ["relaxations with the learned potential PET-MAD and D3(BJ) (149 atoms): 60 s on 8 vCPUs (Intel Xeon).", "r²SCAN+rVV10 relaxation in our DFT code, with the learned potential PET-MAD choosing the steps, 14 runs (149 atoms): 92 to 2,087 s each on 16 vCPUs (AMD EPYC, Intel Xeon).", "r²SCAN+rVV10 single point in our DFT code, with a search for lower electronic states, 20 runs (149 atoms): 190 to 1,337 s each on 16 vCPUs (AMD EPYC, AMD EPYC 9755, Intel Xeon).", "search for the step's paths with the learned potential PET-MAD and D3(BJ) (149 atoms): 3,469 s on 16 vCPUs (AMD EPYC).", "r²SCAN+rVV10 search for saddles and their ends in our DFT code, with the learned potential PET-MAD choosing the steps (149 atoms): 4,669 s on 16 vCPUs (AMD EPYC).", "rev-vdW-DF2 single point in our DFT code, with a search for lower electronic states, 2 runs (149 atoms): 103 to 163 s each on 16 vCPUs (AMD EPYC, Intel Xeon).", "RPBE single point in our DFT code, with a search for lower electronic states, 2 runs (149 atoms): 137 to 181 s each on 16 vCPUs (AMD EPYC).", "HSE06-D3(BJ) single point in our DFT code, with a search for lower electronic states (149 atoms): 26 s on one H200.", "rev-vdW-DF2 single points on 3 structures in our DFT code, with a search for lower electronic states (149 atoms): 464 s on 16 vCPUs (AMD EPYC).", "RPBE single points on 3 structures in our DFT code, with a search for lower electronic states (149 atoms): 526 s on 16 vCPUs (AMD EPYC).", "HSE06-D3(BJ) single points on 3 structures in our DFT code, with a search for lower electronic states (149 atoms): 62 s on one H200.", "r²SCAN+rVV10 force constants by finite differences in our DFT code, 4 runs (149 atoms): 911 to 4,343 s each on 16 vCPUs (AMD EPYC, Intel Xeon).", "search for the lowest product with the learned potential PET-MAD and D3(BJ) (149 atoms): 669 s on 16 vCPUs (AMD EPYC).", "HSE06-D3(BJ) single point in our DFT code, with a search for lower electronic states (149 atoms): 1,378 s on 16 vCPUs (AMD EPYC)."]}